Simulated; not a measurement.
{"formula": "Mg3Ni2IrIn3", "space_group": "P-62m", "property": "electric field gradients and quadrupole couplings", "method": {"name": "r²SCAN", "program": "our DFT code", "known_error": "These runs use's own PAW data, which differ from the ground state's."}, "notes": ["The gradients are for atoms at rest. Vzz is the tensor's principal value of largest size. A coupling is the size of eQVzz/h, for the isotope's tabulated quadrupole moment Q (Stone, IAEA, INDC(NDS)-0833, 2021).", "Spin–orbit coupling is left out, which can move the gradients at and beside Ir and In. In our tests it moved some heavy elements' by next to nothing, and Bi's in Bi₂Se₃ by over half."], "caution": "Some of these results are doubtful; see the notes after them.", "values": {"sites": {"Mg": {"Vzz_1e21_V_per_m2": -1.5, "asymmetry": 0.64, "isotope": "25Mg", "quadrupole_coupling_size_MHz": 7.24, "highest_NQR_line_MHz": 2.03}, "Ni": {"Vzz_1e21_V_per_m2": 1.71, "asymmetry": 0.0, "isotope": "61Ni", "quadrupole_coupling_size_MHz": 6.71, "highest_NQR_line_MHz": 3.36}, "Ir": {"Vzz_1e21_V_per_m2": 4.68, "asymmetry": 0.0, "Vzz_axis": "along c", "isotope": "191Ir", "quadrupole_coupling_size_MHz": 92.4, "highest_NQR_line_MHz": 46.2}, "In": {"Vzz_1e21_V_per_m2": 6.26, "asymmetry": 0.36, "isotope": "115In", "quadrupole_coupling_size_MHz": 117, "highest_NQR_line_MHz": 19.3}}}, "structure": {"cell": {"a": 7.534, "c": 3.12}, "sites": [["Mg", "3f", 0.2808, 0, 0], ["Ni", "2c", "1/3", "2/3", 0], ["Ir", "1b", 0, 0, 0.5], ["In", "3g", 0.6198, 0, 0.5]], "relaxed_in": "r²SCAN", "starting_structure": "a calculated one from the Alexandria database"}, "ground_state": {"method": "r²SCAN", "program": "our DFT code", "energy_above_hull_meV_per_atom": 104, "magnetic_order": "none"}, "notes_on_the_results": {"notes": ["By Löwdin's projections in our DFT code, Ir's d orbitals hold 8.58 electrons, and dxy + dx²−y² − (dxz + dyz)/2 − dz² is +0.06, with z along the axis of Vzz. These counts move charge from anions to cations, so they compare only between sites with like neighbours, and to about 0.03 electron. A positive imbalance makes Vzz more positive, but uneven p orbitals, which aren't counted, often outweigh it.", "The gradient at Ir is less sure than the known error says.", "The gradient at Ni is less sure than the known error says. In our repeats of gradients over 0.3 × 10²¹ V/m² that passed our other checks, our DFT code's and VASP's sizes differed by over a quarter at 17 of 48 sites of Ni, against 4% of the sites of most other elements.", "At Mg, Ni and In, a coarser mesh of k-points may change the gradient by up to a quarter, or by 0.04 × 10²¹ V/m² where it is small."]}, "run_times": {"this_property": ["Our DFT code, r²SCAN single point with electric field gradients (9 atoms, 3,146 k-points): 1.9 min on 4 vCPUs (Intel Xeon).", "Our DFT code, r²SCAN single point with electric field gradients on a coarser k-mesh as a check (9 atoms, 1,620 k-points): 75 s on 4 vCPUs (Intel Xeon).", "Our DFT code, r²SCAN single point (9 atoms, 784 k-points): 61 s on 4 vCPUs (Intel Xeon).", "Together these used 16 vCPU-minutes."]}}